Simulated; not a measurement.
{"formula": "Rb4SrU3O12", "space_group": "Im-3m", "property": "band gap", "method": {"name": "HSE06, without phonons or spin–orbit coupling, but for the values that name the coupling", "program": "dft", "known_error": "In our three tests on gaps that end in an empty f level, HSE06 without spin–orbit coupling lay 0 to 1.1 eV above the measured optical gap."}, "notes": ["Whether the gap is direct is left open, since the calculated cell is nearly 4 copies of a smaller one, whose bands it folds together.", "The change that spin–orbit coupling makes to the gap is from HSE06 made self-consistent with it."], "structure": {"cell": {"a": 8.77}, "sites": [["Rb", "8c", 0.25, 0.25, 0.25], ["Sr", "2a", 0, 0, 0], ["U", "6b", 0, 0.5, 0.5], ["O", "12d", 0.25, 0, 0.5], ["O", "12e", 0.2801, 0, 0]], "relaxed_in": "r²SCAN", "starting_structure": "a calculated one from the Alexandria database"}, "values": {"band_gap_eV": 3.9, "gap_type": null, "least_direct_gap_eV": null, "band_gap_with_spin_orbit_eV": 3.15}, "ground_state": {"method": "r²SCAN", "program": "dft", "energy_above_hull_meV_per_atom": 0, "band_gap_eV": 2.28, "band_gap_with_spin_orbit_eV": 1.7, "magnetic_order": "none"}, "run_times": {"this_property": ["HSE06 single point with band energies, 2 runs (20 atoms, 3×3×3 k-mesh): 26 s (bands at 1 k-point) and 39 s (bands at 3 k-points) on 16 vCPUs (AMD EPYC).", "HSE06+SOC single point with band energies (20 atoms, 3×3×3 k-mesh, bands at 1 k-point): 3.6 min on 32 vCPUs (Intel Xeon).", "Together these used 2.2 vCPU-hours."]}}